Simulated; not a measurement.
{"formula": "MnRuAs6", "space_group": "C2/m", "property": "Mössbauer parameters", "of": {"nucleus": "99Ru"}, "method": {"name": "r²SCAN", "program": "dft", "known_error": "In our tests its isomer shifts missed 11 measured ones by 0.06 mm/s on average, of a range of 1.9."}, "notes": ["The parameters are for atoms at rest. Velocities are for the γ ray of 89.4 keV. The coupling is eQVzz, for the excited level's tabulated quadrupole moment Q of +231 mb (Stone, IAEA, INDC(NDS)-0833, 2021).", "The hyperfine field rests on the calculated magnetic order, leaves out its orbital and dipolar parts, which can be as large, and isn't given as a value. In our tests on two oxides, with parallel spins, it was 0.9 and 2.9 times the measured one.", "The isomer shift is against Ru metal, from the density at the nucleus by a straight line that is fitted to the measured shifts of 11 sites. Four of those are complex ions, which we calculated in salts of our own choice. We haven't compared this nucleus's calculated couplings with measured ones.", "The gradients are those of the magnetic state, whose order, uneven filling of the orbitals or slight distortion can give a site a gradient or an asymmetry that the structure's symmetry forbids.", "The remaining notes are on the crystal's structure and ground state.", "r²SCAN can give a metal moments that are too large, or that the real one lacks, and can choose the wrong order."], "caution": "The crystal's structure or ground state is in some doubt; see the notes after the results.", "structure": {"cell": {"a": 12.097, "b": 8.551, "c": 8.574, "beta": 134.88}, "sites": [["Mn", "4e", 0.25, 0.25, 0], ["Ru", "4f", 0.25, 0.25, 0.5], ["As", "4i", 0.1428, 0, 0.7867], ["As", "4i", 0.1594, 0, 0.5145], ["As", "8j", 0.0049, 0.355, 0.355], ["As", "8j", 0.1444, 0.1503, 0.15]], "relaxed_in": "r²SCAN", "starting_structure": "a calculated one from the Alexandria database"}, "values": {"sites": {"Ru": {"isomer_shift_mm_per_s": -0.34, "quadrupole_coupling_mm_per_s": 0.09, "Vzz_1e21_V_per_m2": 1.16, "asymmetry": 0.41, "Vzz_axis": "at 30° to its shortest bond (to As)", "contact_hyperfine_field_T": null}}}, "ground_state": {"method": "r²SCAN", "program": "dft", "energy_above_hull_meV_per_atom": 21, "magnetic_order": "ferromagnetic", "kind_of_order_is_decided_in_this_method": false}, "notes_on_the_results": {"notes": ["At Ru the calculation gives a contact hyperfine field of +0.7 T, counted as positive along the crystal's net spin moment.", "By Löwdin's projections, Ru's d orbitals hold 7.46 electrons, and dxy + dx²−y² − (dxz + dyz)/2 − dz² is +0.01, with z along the axis of Vzz. These counts move charge from anions to cations, so they compare only between sites with like neighbours, and to about 0.03 electron. A positive imbalance makes Vzz more positive, but uneven p orbitals, which aren't counted, often outweigh it.", "The remaining notes are on the crystal's structure and ground state.", "The magnetic order is undecided, since the lowest states are too close to rank with confidence."]}, "run_times": {"this_property": ["r²SCAN single point with electric field gradients, 2 runs (16 atoms, spin-polarised): 68 s (256 k-points) and 4.6 min (648 k-points) on 16 vCPUs.", "r²SCAN single point (16 atoms, 256 k-points, spin-polarised): 2.5 min on 16 vCPUs (Intel Xeon).", "Together these used 2.2 vCPU-hours."]}}